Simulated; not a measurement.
{"formula": "MgIn2GeO6", "space_group": "R3", "property": "second-order optical susceptibility", "method": {"name": "r²SCAN perturbation theory to third order, for the electrons at low frequency with the ions held", "program": "The DFT code, with our own scripts for the figures over directions", "known_error": "In our tests on 17 crystals with gaps over 1.5 eV in r²SCAN, a main entry was typically 15% from the one measured with infrared light and at worst 3 times it, in NaNO₂, and small entries were far rougher."}, "notes": ["The response has local fields but no excitons, and keeps r²SCAN's own gap, which is about 2.8 eV on its k-mesh, though a mesh can miss the band edges.", "d is half of χ⁽²⁾, in Voigt's notation with x along a and z along c. Symmetry, and Kleinman's at low frequency, gives the entries that aren't listed, and all change sign in the inverted crystal.", "A powder's d is Kurtz and Perry's root mean square over orientations, which ignores phase matching. The largest d is a size, without its sign.", "Miller's ratio is the powder's d over the cube of the mean linear susceptibility.", "The remaining notes are on the crystal's structure and ground state.", "The gap in r²SCAN is typically 20 to 30% too narrow, by our tests."], "structure": {"cell": {"a": 5.249, "c": 13.837}, "sites": [["Mg", "3a", 0, 0, 0], ["In", "3a", 0, 0, 0.2176], ["In", "3a", 0, 0, 0.721], ["Ge", "3a", 0, 0, 0.5081], ["O", "9b", 0.0279, 0.7296, 0.5987], ["O", "9b", 0.0505, 0.3363, 0.1054]], "relaxed_in": "r²SCAN", "starting_structure": "a calculated one from the Alexandria database"}, "values": {"powder_d_pm_per_V": 1.07, "largest_d_with_pump_and_harmonic_polarised_alike_pm_per_V": 1.93, "light_polarised_for_that_d": "along c", "d_pm_per_V": {"d33": -1.93, "d11": 0.91, "d22": 0.53, "d31": 0.14}, "refractive_indices_for_light_polarised": {"across c": 2.01, "along c": 1.955}, "miller_ratio_pm_per_V": 0.041}, "ground_state": {"method": "r²SCAN", "program": "dft", "energy_above_hull_meV_per_atom": 42, "magnetic_order": "none"}, "run_times": {"this_property": ["r²SCAN DFPT Raman tensors and χ⁽²⁾ with their ground state (10 atoms, 5×5×5 k-mesh, further k-points of its own for the field's response): 2.0 min on 16 vCPUs (AMD EPYC)."]}}